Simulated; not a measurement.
{"formula": "LiH2At", "space_group": "Cmcm", "property": "spin–orbit splittings at the band edges", "method": {"name": "r²SCAN with spin–orbit coupling", "program": "dft", "known_error": "In our tests on 11 semiconductors with no atom heavier than tellurium, r²SCAN's split-off energies were typically 5% under the measured ones (in Carrier and Wei, arXiv:cond-mat/0403409), while its gaps are usually too narrow, and its spin splittings have had only one test against measurement (Sakano et al., arXiv:1205.3005)."}, "notes": ["The bands, and so the gap, were made self-consistent with spin–orbit coupling, with no atom moved.", "The crystal has an inversion, which with time reversal keeps every level twofold, so no band's spins are split.", "Coordinates of k are in the reciprocal axes of the conventional cell.", "The remaining notes are on the crystal's structure and ground state.", "Nearly all the compounds of At from which the hull is built are copies of like elements' compounds, so a missing competing phase is likelier than usual.", "Spin–orbit coupling, left out unless a result names it, is strong in At. In our r²SCAN tests it raised four astatides' formation energies by 0.2 eV per At atom, lowered KAtF₄'s by as much, and narrowed the astatides' gaps by up to 0.9 eV.", "The gap in r²SCAN+rVV10 is typically 20 to 30% too narrow, by our tests.", "With spin–orbit coupling a gap in r²SCAN+rVV10 is usually too narrow, so it needn't be nearer the real one than the gap without."], "structure": {"cell": {"a": 4.82, "b": 14.055, "c": 4.976}, "sites": [["Li", "4c", 0, 0.245, 0.25], ["H", "8f", 0, 0.4396, 0.6751], ["At", "4c", 0, 0.8579, 0.25]], "relaxed_in": "r²SCAN+rVV10", "starting_structure": "a guess, made by putting other elements into another crystal's structure, with its cell estimated from like compounds, by learned potentials and a fit to DFT's volumes"}, "values": {"r²SCAN_gap_without_the_coupling_eV": 4.78, "r²SCAN_gap_with_the_coupling_eV": 4.06, "valence_top_at": "Γ", "conduction_bottom_at": "near k = (0, 1, 0.33)", "valence_spin_splitting_meV": 0, "valence_spin_splitting_coefficient_α_eV_Å": 0, "conduction_spin_splitting_meV": 0, "conduction_spin_splitting_coefficient_α_eV_Å": 0}, "ground_state": {"method": "r²SCAN+rVV10", "program": "dft", "energy_above_hull_meV_per_atom": 18, "magnetic_order": "none"}, "notes_on_the_results": {"notes": ["Without the coupling, neither edge is a threefold level that lies clear of the other bands, so no split-off energy is given."]}, "run_times": {"this_property": ["r²SCAN single point, 2 runs (8 atoms): 7 s (75 k-points) and 12 s (216 k-points) on 4 vCPUs (Intel Xeon).", "r²SCAN single point with band energies, 2 runs (8 atoms, 75 k-points): 11 s (bands at 32 k-points) and 13 s (bands at 64 k-points) on 4 vCPUs (Intel Xeon).", "r²SCAN+SOC single point with band energies (8 atoms, 75 k-points, with a search for the band edges over many further k-points): 43 s on 16 vCPUs (Intel Xeon).", "Together these used 14 vCPU-minutes."]}}